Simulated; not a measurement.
{"formula": "C14H12CuN4O4", "space_group": "P2_1/c", "property": "electric field gradients and quadrupole couplings", "method": {"name": "r²SCAN+rVV10", "program": "dft", "known_error": "In our tests on 74 crystals, none a known magnet or with a U, 83 quadrupole couplings lay typically 10% from the measured ones, but small ones can be far off, and in four salts with nearly degenerate d orbitals Fe's Mössbauer splittings were mostly 1.6 to 3 times too large."}, "notes": ["The gradients are for atoms at rest. Vzz is the tensor's principal value of largest size. A coupling is the size of eQVzz/h, for the isotope's tabulated quadrupole moment Q (Stone, IAEA, INDC(NDS)-0833, 2021). A site's number counts its element's sites in the structure's order.", "The gradients are those of the magnetic state, whose order, uneven filling of the orbitals or slight distortion can give a site a gradient or an asymmetry that the structure's symmetry forbids. Where it makes a site's atoms differ, the largest is given. An NQR line leaves out the hyperfine field of that order, which would split it.", "Our tests had no ²H, and no ¹⁴N in a molecule. Where water or a CH₃, NH₃ or NH₄ group turns, a measured coupling is an average, and can be far smaller.", "The remaining notes are on the crystal's structure and ground state.", "r²SCAN binds monovalent Cu in oxides too weakly against divalent Cu and the metal, by about 0.1 eV for each Cu atom in our test against measurement. So it makes Cu₂O unstable against CuO and Cu, though the real one is stable.", "Without a U, the gap in r²SCAN+rVV10 of a compound with moments on an open d shell can be several times too narrow.", "r²SCAN+rVV10 can choose the wrong magnetic order, or give one to a crystal that really has none."], "caution": "The crystal's structure or ground state is in some doubt; see the notes after the results.", "values": {"sites": {"Cu": {"Vzz_1e21_V_per_m2": -4.56, "asymmetry": 0.63, "Vzz_axis": "at 89° to its shortest bond (to O)", "isotope": "63Cu", "quadrupole_coupling_size_MHz": 24.2, "highest_NQR_line_MHz": 12.9}, "C1": {"Vzz_1e21_V_per_m2": 3.92, "asymmetry": 0.48}, "C2": {"Vzz_1e21_V_per_m2": -2.36, "asymmetry": 0.15}, "C3": {"Vzz_1e21_V_per_m2": 2.58, "asymmetry": 0.2}, "C4": {"Vzz_1e21_V_per_m2": -2.24, "asymmetry": 0.03}, "C5": {"Vzz_1e21_V_per_m2": 2.71, "asymmetry": 0.22}, "C6": {"Vzz_1e21_V_per_m2": -2.59, "asymmetry": 0.65}, "C7": {"Vzz_1e21_V_per_m2": -2.97, "asymmetry": 0.42}, "O1": {"Vzz_1e21_V_per_m2": 9.19, "asymmetry": 0.67, "isotope": "17O", "quadrupole_coupling_size_MHz": 5.69, "highest_NQR_line_MHz": 1.59}, "O2": {"Vzz_1e21_V_per_m2": -13.2, "asymmetry": 0.23, "isotope": "17O", "quadrupole_coupling_size_MHz": 8.2, "highest_NQR_line_MHz": 2.43}, "N1": {"Vzz_1e21_V_per_m2": -4.33, "asymmetry": 0.55, "isotope": "14N", "quadrupole_coupling_size_MHz": 2.14, "highest_NQR_line_MHz": 1.9}, "N2": {"Vzz_1e21_V_per_m2": -4.58, "asymmetry": 0.2, "isotope": "14N", "quadrupole_coupling_size_MHz": 2.26, "highest_NQR_line_MHz": 1.81}, "H1": {"Vzz_1e21_V_per_m2": 2.55, "asymmetry": 0.04, "isotope": "2H", "quadrupole_coupling_size_MHz": 0.176, "highest_NQR_line_MHz": 0.134}, "H2": {"Vzz_1e21_V_per_m2": 2.68, "asymmetry": 0.09, "isotope": "2H", "quadrupole_coupling_size_MHz": 0.185, "highest_NQR_line_MHz": 0.143}, "H3": {"Vzz_1e21_V_per_m2": 2.92, "asymmetry": 0.08, "isotope": "2H", "quadrupole_coupling_size_MHz": 0.202, "highest_NQR_line_MHz": 0.156}, "H4": {"Vzz_1e21_V_per_m2": 2.79, "asymmetry": 0.09, "isotope": "2H", "quadrupole_coupling_size_MHz": 0.193, "highest_NQR_line_MHz": 0.149}, "H5": {"Vzz_1e21_V_per_m2": 2.97, "asymmetry": 0.07, "isotope": "2H", "quadrupole_coupling_size_MHz": 0.206, "highest_NQR_line_MHz": 0.158}, "H6": {"Vzz_1e21_V_per_m2": 2.82, "asymmetry": 0.11, "isotope": "2H", "quadrupole_coupling_size_MHz": 0.195, "highest_NQR_line_MHz": 0.151}}}, "structure": {"cell": {"a": 8, "b": 10.231, "c": 8.489, "beta": 107.49}, "sites": [["Cu", "2a", 0, 0, 0], ["C", "4e", 0.0422, 0.2421, 0.9134], ["C", "4e", 0.2291, 0.5019, 0.2867], ["C", "4e", 0.3206, 0.0026, 0.4769], ["C", "4e", 0.3266, 0.6417, 0.4854], ["C", "4e", 0.384, 0.0369, 0.3478], ["C", "4e", 0.4346, 0.6502, 0.3883], ["C", "4e", 0.4365, 0.5329, 0.1286], ["O", "4e", 0.0525, 0.6457, 0.6567], ["O", "4e", 0.1402, 0.2436, 0.0575], ["N", "4e", 0.1997, 0.5489, 0.4212], ["N", "4e", 0.3696, 0.5618, 0.2615], ["H", "4e", 0.0321, 0.1717, 0.3327], ["H", "4e", 0.1596, 0.0769, 0.7097], ["H", "4e", 0.1808, -0.0004, 0.4579], ["H", "4e", 0.2947, 0.0652, 0.2294], ["H", "4e", 0.3301, 0.6944, 0.596], ["H", "4e", 0.451, 0.2092, 0.103]], "relaxed_in": "r²SCAN+rVV10", "starting_structure": "a measured one from the Crystallography Open Database"}, "ground_state": {"method": "r²SCAN+rVV10", "program": "dft", "energy_above_hull_meV_per_atom": 240, "magnetic_order": "ferromagnetic", "kind_of_order_is_decided_in_this_method": false}, "notes_on_the_results": {"notes": ["By Löwdin's projections, Cu's d orbitals hold 9.33 electrons, and dxy + dx²−y² − (dxz + dyz)/2 − dz² is −0.55, with z along the axis of Vzz. These counts move charge from anions to cations, so they compare only between sites with like neighbours, and to about 0.03 electron. A positive imbalance makes Vzz more positive, but uneven p orbitals, which aren't counted, often outweigh it.", "The remaining notes are on the crystal's structure and ground state.", "The magnetic order is undecided, since the lowest states are too close to rank with confidence."]}, "run_times": {"this_property": ["r²SCAN+rVV10 single point with electric field gradients (70 atoms, 60 k-points, spin-polarised): 80 s on 16 vCPUs (AMD EPYC).", "r²SCAN+rVV10 single point (70 atoms, 60 k-points, spin-polarised): 85 s on 16 vCPUs (AMD EPYC).", "Together these used 44 vCPU-minutes."]}}